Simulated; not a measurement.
{"step": "MoHO2Cl* + H* → MoO2Cl* + H2*", "face": "Mo(110)", "about": "Part of a network of reactions for the thermal atomic layer deposition of Mo on itself. The slab was cut from the crystal at rev-vdW-DF2's lattice (a = 3.149 Å), and is 6.7 Å thick, with its lowest 50% of atoms held. In rev-vdW-DF2's tests of this slab with Cl, CO and an adatom, a finer k-mesh than the energies' moved an energy of adsorption by up to 0.03 eV (1.5%), a wider cell (where the site was the same) by 0.02 eV (0.8%), and more held layers by 0.02 eV (0.9%), where the percentages are of those energies' mean size. ", "method": "Plane-wave PAW DFT in our DFT code. rev-vdW-DF2 made the structures and vibrations, from starts that learned potentials proposed, and r²SCAN+rVV10, optB88-vdW and RPBE are single points on those structures. optB88-vdW is close kin to rev-vdW-DF2, so their agreement shows little, and RPBE has no dispersion, so it binds large fragments too weakly. A star marks what is adsorbed. Each fragment is alone in its cell on a clean face, where a film that grows is crowded and rough. Energies are electronic, with no zero-point energy unless they say so. The slab is Mo64, with its lowest 32 atoms held, in a cell of 1.12 nm² by 22.5 Å, with a dipole correction. Its k-mesh is 2×2 shifted for structures and 3×3 for energies, which are extrapolated from a Gaussian smearing of 0.2 eV. Each energy had a search for lower electronic states. rev-vdW-DF2's also tested for a magnet, and the other methods have spin only where it found one. Wavenumbers are with the slab held still, so by the reduced mass the stretch of a bond to one of its atoms is too low, by up to about half where that atom is much the lighter. Reactants and products are each at their lowest found, and apart, from runs that aren't among those timed here. For a metal complex that any cycle doses, a whole silane, H2, O2, O3 and N2O, that is only among the forms in which it lands from the gas. Atoms count as bonded within 1.22 times the sum of their covalent radii plus 0.1 Å, and hollows of different stacking aren't told apart.", "search": "The learned potential PET-MAD began 18 scans and 40 guesses with the bonds half made, and refined the lowest, which it also tried at 24 other places. Another learned potential climbed from 32 copies of the lowest tops. DFT tried 1 of the lowest paths, and a lower one may exist. Moves between sites and conformers are taken to be faster than the step. One calculator jumped between all these structures, which is the likely cause of any warning on its trajectory's energy.", "known_errors": ["Against 15 barriers of small molecules on Ru, Rh, Ir and NiAl, derived from measurements (three are those of functionals that match molecular beams, one of them RPBE), the mean absolute error was 0.41 eV (46% of the mean size) in rev-vdW-DF2, 0.50 (55%) in r²SCAN+rVV10, 0.35 (39%) in optB88-vdW and 0.16 (18%) in RPBE. On average rev-vdW-DF2 put the 7 from the gas 0.56 eV (77%) too low, the 5 splittings on the surface 0.29 eV (31%) too low and the 3 recombinations 0.28 eV (22%) too high. In rev-vdW-DF2, 29 differences between them of over 0.2 eV (0.87 on average) were 58% off, and 86% had the right sign. So rev-vdW-DF2 missed our pass mark (0.2 eV and 25%, with differences under 50% off and 85% right in sign). RPBE met it. Trends between faces are barely tested. No measured case had a halogen, a precursor or a large ligand, or was on Mo or a silicide.", "In all 26 whole reactions that were checked against tabulated enthalpies (of metal halides, carbonyls and RuO₄), all four methods put the way from the gaseous precursor to the film too far uphill, by a mean 1.6 to 1.9 eV a molecule (47% to 57% of the mean size). Their spread doesn't show this error, and how it's shared among the steps is unknown.", "A random 162 steps were searched again on PET-MAD alone, about three times as hard and from another seed. In rev-vdW-DF2 its top was over 0.1 eV lower (about 14% of a typical barrier) in 24, and that much higher in 11. Only 10 of the lower ones were converged saddles that lead to the products, and those were at most 0.5 eV lower.", "As a test of the program alone, VASP made r²SCAN+rVV10 single points on the same structures for 1099 steps of smaller fragments without spin. Its barriers differed from our DFT code's by a mean 0.004 eV (0.6% of their mean size), and by at most 0.03."], "outcome": "The top is a saddle that was converged on DFT's forces, with a negative curvature along its mode. DFT relaxations from its two sides gave the structures before and after it. Those could stop at 0.05 eV/Å, so either may be a shelf and no true minimum.", "top_above_the_reactants_eV": {"rev-vdW-DF2": 1.24, "r²SCAN+rVV10": 1.34, "optB88-vdW": 1.27, "RPBE": 1.49, "range": "0.25 eV, 19% of their mean size (0.10 eV without RPBE)"}, "reaction_energy_eV": {"rev-vdW-DF2": 0.79, "r²SCAN+rVV10": 0.87, "optB88-vdW": 0.76, "RPBE": 0.92, "range": "0.16 eV, 19% of their mean size (0.11 eV without RPBE)", "signs": "agree"}, "rates": {"about": "By transition-state theory, at kT/h over the highest in free energy of the top and the two sides, with no tunnelling, diffusion or count of equivalent paths. Where two fragments meet, a constant is per site, and is to be multiplied by both coverages. The adsorbate's atoms vibrate harmonically on a rigid slab, with imaginary modes and those under 50 cm⁻¹ raised to that, which understates the entropy of what is loosely bound.", "°C": [200, 300, 400], "forward": {"rev-vdW-DF2_zero_point_change_to_the_top_eV": -0.08, "rev-vdW-DF2_prefactor_over_the_top_at_300_°C_per_s": "1.3e+13", "log10_rate_constant_per_s": {"rev-vdW-DF2": [0.7, 2.9, 4.5], "r²SCAN+rVV10": [-0.4, 2.1, 3.8], "optB88-vdW": [0.3, 2.6, 4.3], "RPBE": [-2.0, 0.8, 2.7], "range": [2.7, 2.1, 1.8], "range_without_RPBE": [1.1, 0.8, 0.7]}}, "backward": {"rev-vdW-DF2_zero_point_change_to_the_top_eV": -0.08, "rev-vdW-DF2_prefactor_over_the_top_at_300_°C_per_s": "4.7e+12", "log10_rate_constant_per_s": {"rev-vdW-DF2": [8.8, 9.5, 10.0], "r²SCAN+rVV10": [8.5, 9.3, 9.8], "optB88-vdW": [8.1, 8.9, 9.5], "RPBE": [7.5, 8.4, 9.1], "range": [1.3, 1.1, 0.9], "range_without_RPBE": [0.7, 0.6, 0.5]}}}, "in_rev-vdW-DF2": {"apart": {"MoHO2Cl*": "Mo to 4 Mo; H to 2 Mo; O to 3 Mo (×2)", "H*": "H to 3 Mo", "MoO2Cl*": "Mo to 4 Mo; Cl to 1 Mo; O to 3 Mo (×2)", "H2*": "H to 1 Mo (×2)"}, "along_the_path": {"before": {"eV_against_the_top_on_the_structures_mesh": -1.12, "parting_Mo1–H3_Å": 1.87, "forming_H3–H6_Å": 3.66, "bonded": "Mo to 4 Mo; Cl to 3 Mo; H to 1 Mo; O to 2 Mo; O to 3 Mo; H to 3 Mo"}, "top": {"eV_against_the_top_on_the_structures_mesh": 0.0, "parting_Mo1–H3_Å": 2.87, "forming_H3–H6_Å": 1.13, "bonded": "Mo to 4 Mo; Cl to 3 Mo; H to 2 Mo; O to 2 Mo; O to 3 Mo; H to 1 Mo"}, "after": {"eV_against_the_top_on_the_structures_mesh": -0.06, "parting_Mo1–H3_Å": 3.45, "forming_H3–H6_Å": 0.86, "bonded": "Mo to 4 Mo; Cl to 3 Mo; H to 1 Mo (×2); O to 2 Mo; O to 3 Mo"}}, "at_the_top": {"bonds_to_the_slab_Å": {"Mo1–Mo(s)": [2.38, 2.58, 2.6, 3.12], "Cl2–Mo(s)": [2.63, 2.67, 2.7], "H3–Mo(s)": [1.87, 2.17], "O4–Mo(s)": [2.05, 2.15], "O5–Mo(s)": [2.11, 2.11, 2.16], "H6–Mo(s)": [1.79]}, "own_bonds_Å": {"Mo1–Cl2": 2.73, "Mo1–O4": 1.98, "Mo1–O5": 2.23}, "bader_charge_e": -2.37, "bader_charges_e": {"Mo1": 0.79, "Cl2": -0.62, "H3": -0.17, "O4": -1.06, "O5": -1.09, "H6": -0.21}, "work_function_eV": {"clean": 4.84, "with_it": 4.53}, "d_band_centre_of_the_bonded_atoms_when_clean_eV": -0.21, "largest_move_of_a_slab_atom_Å": 0.15, "wavenumbers_cm-1": "816i 94 103 117 155 198 218 239 284 301 312 409 416 435 524 580 1365 1672", "structure_Å": "Mo1 0.00 0.00 1.81; Cl2 -1.17 2.44 2.12; H3 2.69 0.97 1.59; O4 0.65 -1.87 1.69; O5 -2.05 -0.76 1.40; H6 3.77 0.99 1.90; Mo(s) 1.98 -1.74 0.13; Mo(s) 1.20 0.97 0.00; Mo(s) -0.75 -1.75 0.06; Mo(s) -1.70 0.89 0.06; Mo(s) 0.17 3.46 0.05; Mo(s) -2.60 3.45 0.06; Mo(s) 3.84 0.88 0.12; Mo(s) -3.46 -1.65 0.10"}}, "run_times": ["a search for a fragment's poses with the learned potential PET-MAD (69 atoms): 968 s on 16 vCPUs (Intel Xeon).", "a search for a step's saddles with the learned potential PET-MAD (70 atoms): 1,091 s on 16 vCPUs (AMD EPYC).", "rev-vdW-DF2 search for a saddle and its ends in our DFT code, with the learned potential PET-MAD choosing the steps (70 atoms): 1,806 s on 16 vCPUs (Intel Xeon).", "rev-vdW-DF2 relaxation of a slab in our DFT code (64 atoms): 29 s on 16 vCPUs (AMD EPYC).", "rev-vdW-DF2 single point on a slab in our DFT code, with a search for lower electronic states, 3 runs (64 to 70 atoms): 19 to 276 s each on 16 vCPUs (AMD EPYC).", "r²SCAN+rVV10 single point on a slab in our DFT code, with a search for lower electronic states, 2 runs (64 to 70 atoms): 123 to 156 s each on 16 vCPUs (AMD EPYC).", "optB88-vdW single point on a slab in our DFT code, with a search for lower electronic states, 2 runs (64 to 70 atoms): 37 to 50 s each on 16 vCPUs (AMD EPYC).", "RPBE single point on a slab in our DFT code, with a search for lower electronic states, 2 runs (64 to 70 atoms): 31 to 32 s each on 16 vCPUs (AMD EPYC).", "searches for saddles and their ends with a learned potential, and not DFT (70 atoms): 24 s on one shared H100.", "rev-vdW-DF2 force constants of an adsorbate by finite differences in our DFT code (70 atoms): 696 s on 16 vCPUs (AMD EPYC)."]}